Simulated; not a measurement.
{"formula": "HgBeS2", "space_group": "I-42d", "property": "spin–orbit splittings at the band edges", "method": {"name": "r²SCAN with spin–orbit coupling", "program": "dft", "known_error": "In our tests on 11 semiconductors with no atom heavier than tellurium, r²SCAN's split-off energies were typically 5% under the measured ones (in Carrier and Wei, arXiv:cond-mat/0403409), while its gaps are usually too narrow, and its spin splittings have had only one test against measurement (Sakano et al., arXiv:1205.3005)."}, "notes": ["The bands, and so the gap, were made self-consistent with spin–orbit coupling, with no atom moved.", "The remaining notes are on the crystal's structure and ground state.", "The gap in r²SCAN is typically 20 to 30% too narrow, by our tests."], "structure": {"cell": {"a": 5.481, "c": 10.228}, "sites": [["Hg", "4a", 0, 0, 0], ["Be", "4b", 0, 0, 0.5], ["S", "8d", 0.3182, 0.25, 0.125]], "relaxed_in": "r²SCAN", "starting_structure": "a calculated one from the Alexandria database"}, "values": {"r²SCAN_gap_without_the_coupling_eV": 1.89, "r²SCAN_gap_with_the_coupling_eV": 1.88, "valence_top_at": "Γ", "conduction_bottom_at": "Γ", "valence_spin_splitting_meV": 0, "valence_spin_splitting_coefficient_α_eV_Å": "under 0.05", "conduction_spin_splitting_meV": 0, "conduction_spin_splitting_coefficient_α_eV_Å": "under 0.05"}, "ground_state": {"method": "r²SCAN", "program": "dft", "energy_above_hull_meV_per_atom": 45, "magnetic_order": "none"}, "notes_on_the_results": {"notes": ["Without the coupling, the valence edge at Γ has three levels within 157 meV. With it, the second pair of levels there lies 151 meV lower than the first, and the third 184 meV lower. The closest fit to one threefold level has a split-off energy of 61 meV. That doesn't count as a value, since unrelated levels can fit an energy so far under their spread by chance.", "Without the coupling, the conduction edge isn't a threefold level that lies clear of the other bands, so it gets no split-off energy.", "Spins at the valence edge: the band's two branches lie within 1 meV of each other. Near Γ they have no splitting that is linear in k, or one with a coefficient under 0.05 eV Å.", "Spins at the conduction edge: the band's two branches lie within 1 meV of each other. Near Γ they have no splitting that is linear in k, or one with a coefficient under 0.05 eV Å."]}, "run_times": {"this_property": ["r²SCAN+SOC single point with band energies (8 atoms, 75 k-points, with a search for the band edges over many further k-points): 9 s on 16 vCPUs (AMD EPYC)."]}}